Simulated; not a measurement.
{"formula": "TaMo3Fe8", "space_group": "P3m1", "property": "magnetic ground state among collinear orders", "method": {"name": "r²SCAN", "program": "dft", "known_error": "On metals of V to Ni other than oxides and halides in our tests, it told rightly whether a magnet has a net moment or is an antiferromagnet in 82 of 96, made strong magnets' net moments 14% too large on average, and gave moments to 13 of 22 that have no magnetic order. Its competing phases and elements may have used any of our builds. Put on one zero, their energies agreed within 0.13 meV per atom in nine of ten, but about one magnetic run in fifty ended in another state."}, "notes": ["The moments are spins alone, and a site's is that within a sphere whose radius is about 0.4 of its atom's shortest bond.", "A label such as Mo1 counts that element's sites, in the structure's order.", "The values with spin–orbit coupling rest on a further run, with no atom moved and the spins started along c. All the others leave it out.", "The polarisation is averaged over about 0.1 eV.", "Moments that are too large can reverse the polarisation's sign, as they do in iron.", "r²SCAN puts the magnetic metals Cr, Fe and Co too low in energy beside many of their compounds, so one that has been made can seem unstable, most of all where that element is among its competing phases.", "In our tests r²SCAN made most magnetic metals' net moments too large, a few by over half. A weak moment can be several times too large, and even a large one may not be real."], "caution": "Some of these results are doubtful; see the notes after them.", "structure": {"cell": {"a": 4.819, "c": 7.863}, "sites": [["Ta", "1a", 0, 0, 0], ["Mo", "1a", 0, 0, 0.3836], ["Mo", "1b", "1/3", "2/3", 0.4988], ["Mo", "1b", "1/3", "2/3", 0.8749], ["Fe", "1c", "2/3", "1/3", 0.4386], ["Fe", "1c", "2/3", "1/3", 0.9377], ["Fe", "3d", 0.4972, 0.5028, 0.1899], ["Fe", "3d", 0.8359, 0.1641, 0.6879]], "relaxed_in": "r²SCAN", "starting_structure": "a calculated one from the Alexandria database"}, "values": {"magnetic_order": "ferromagnetic", "kind_of_order_is_decided_in_this_method": true, "net_moment_μB_per_formula_unit": 20.87, "magnetisation_T": 1.54, "site_moments_μB": {"Ta": -0.24, "Mo1": 0.16, "Mo2": 0.15, "Mo3": 0.45, "Fe1": 2.72, "Fe2": 2.66, "Fe3": 2.63, "Fe4": 2.68}, "spin_polarisation_at_fermi_level_percent": 2, "with_spin_orbit": {"sizes_of_spin_moments_μB": {"Ta": 0.24, "Mo": {"from": 0.15, "to": 0.44}, "Fe": 2.66}, "net_spin_moment_μB_per_formula_unit": 20.84}, "without_it_on_the_same_k_points": {"sizes_of_spin_moments_μB": {"Ta": 0.24, "Mo": {"from": 0.15, "to": 0.45}, "Fe": 2.67}, "net_spin_moment_μB_per_formula_unit": 20.88}, "list_of_orders": [{"order": "parallel spins", "energy_meV_per_magnetic_atom": 0}, {"order": "spins opposed in all of the Fe1–Fe3 pairs at 2.41 Å, none of the Fe1–Fe4 pairs at 2.42 Å, none of the Fe2–Fe4 pairs at 2.42 Å and none of the Fe2–Fe3 pairs at 2.44 Å", "energy_meV_per_magnetic_atom": 22}, {"order": "spins opposed in none of the Fe1–Fe3 pairs at 2.41 Å, none of the Fe1–Fe4 pairs at 2.42 Å, all of the Fe2–Fe4 pairs at 2.42 Å and none of the Fe2–Fe3 pairs at 2.44 Å", "energy_meV_per_magnetic_atom": 28}]}, "ground_state": {"method": "r²SCAN", "program": "dft", "energy_above_hull_meV_per_atom": 119}, "notes_on_the_results": {"notes": ["By their coarse meshes of k-points, the list's energies can be several meV off.", "This is the lowest state found from 20 collinear starts. The list's distances and energies, per Fe, are from rougher runs with fewer k-points, on the structure relaxed from parallel spins. With the two compared states relaxed and with the full k-points, the best other state lies 17.7 meV per Fe higher. The list leaves out further states, from +29 up."]}}